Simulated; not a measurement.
{"formula": "ScGeSbO6", "space_group": "P4_2nm", "property": "point defect", "of": {"defect": "O vacancy", "site": ["O", "4c", 0.2069, 0.2069, 0.8257]}, "method": {"name": "r²SCAN supercell at one k-point, searched from several starting structures in PBEsol, corrected for its size, and set against HSE06's band edges", "program": "VASP 6.6.1, with our DFT code for the band edges and the permittivity, and pydefect 0.10.1 for the correction", "known_error": "Seven anion vacancies' levels were 0.6 eV from measured ones on average; formation energies were 0.5 eV off for Schottky and Frenkel pairs, nearly all in halides, and a like calculation of neutral oxygen vacancies was 0.8 eV off."}, "notes": ["The remaining notes are on the crystal's structure and ground state.", "The gap in r²SCAN is typically 20 to 30% too narrow, by our tests."], "caution": "Some of these results are doubtful; see the notes after them.", "structure": {"cell": {"a": 4.631, "c": 9.16}, "sites": [["Sc", "2a", 0, 0, 0], ["Ge", "2a", 0, 0, 0.332], ["Sb", "2a", 0, 0, 0.6668], ["O", "4c", 0.184, 0.184, 0.4934], ["O", "4c", 0.1955, 0.1955, 0.1784], ["O", "4c", 0.2069, 0.2069, 0.8257]], "relaxed_in": "r²SCAN", "starting_structure": "a calculated one from the Alexandria database"}, "values": {"host_band_gap_eV": 3.79, "stable_charges": [2, 1, 0], "further_charges_may_be_stable": true, "transition_levels": [{"charges": "+2/+1", "above_valence_band_eV": 1.99, "below_conduction_band_eV": 1.8}, {"charges": "+1/0", "above_valence_band_eV": 2.04, "below_conduction_band_eV": 1.75}], "formation_energy_with_fermi_level_at_valence_band_top_eV": {"+2": -2.21, "+1": -0.22, "0": 1.82}, "formation_energy_with_fermi_level_in_mid_gap_eV": 1.58, "growth_for_these_energies": {"favours_the_defect": "most", "chemical_potentials_from_elements_at_0_K_eV": {"O": -2.03}, "in_equilibrium_with": ["the phases into which the crystal would decompose, in its place", "solid GeO₂ from the Materials Project", "solid ScSbO₄ from OQMD", "solid Sb₂O₃ from the Materials Project", "solid Sc₂Ge₂O₇ from the Materials Project"]}, "opposite_growth": {"chemical_potentials_from_elements_at_0_K_eV": {"O": -1.1}, "in_equilibrium_with": ["the phases into which the crystal would decompose, in its place", "O₂ gas at 1000 K and 1 bar"], "adds_to_formation_energy_eV": 0.93}, "unpaired_electrons": {"+2": 0, "+1": 1, "0": 0}, "capture_of_a_carrier": {"charge_before": 1, "captures": "hole", "zero_phonon_line_eV": 1.99, "relaxation_energy_eV": 1.31, "mean_phonon_energy_meV": 53, "huang_rhys_factor": 25.0, "classical_barrier_to_nonradiative_capture_eV": 0.09, "emission_peak_if_radiative_eV": null, "emission_width_at_300_K_eV": null}}, "ground_state": {"method": "r²SCAN", "program": "our DFT code", "energy_above_hull_meV_per_atom": 48, "magnetic_order": "none"}, "notes_on_the_results": {"notes": ["Charges from +2 to 0 were calculated, in a supercell of 90 atoms whose images lie 10.3 Å apart. There, at one mean-value k-point, away from Γ, VASP relaxed eight defect structures with PBEsol, and then, with r²SCAN, the best at each charge that the defect held. A relaxation stops, often at its first step in the second functional, once it is predicted to gain under 4 meV more in the first or 8 meV in the second, and that gain is counted. One that runs out of steps may have up to 50 meV left. The size correction (after Kumagai and Oba) uses a static permittivity of 12.4 to 14.9 by axis. Of three sites it is on the one that is lowest at a charge of +2, by 0.14 and 0.21 eV in PBEsol. Its other charges were started only there, and on another site its levels may differ.", "Aligned by the mean electrostatic potential, HSE06's valence-band top lies 0.85 eV below r²SCAN's, and its conduction-band bottom 0.33 eV above r²SCAN's, whose gap is 2.61 eV with the supercell's settings. These values leave out spin–orbit coupling, which hardly changes the ground state's gap. Unless it is said below, a deep level stays put while those edges move, so its depth changes by that edge's shift.", "At a charge of +2, its nearest Ge (at first 1.92 Å away) moves about 0.3 Å outwards, its nearest Sb (at first 1.99 Å away) moves about 0.3 Å outwards, and its nearest Sc (at first 2.09 Å away) moves about 0.2 Å outwards. At a charge of +1, with one unpaired electron and 61% of the atoms' spin on one Sb and two O, its nearest Ge (at first 1.92 Å away) moves about 0.25 Å outwards, its nearest Sb (at first 1.99 Å away) moves by under 0.05 Å on average, and its nearest Sc (at first 2.09 Å away) moves about 0.15 Å outwards. At a charge of 0, its nearest Ge (at first 1.92 Å away) moves about 0.25 Å outwards, its nearest Sb (at first 1.99 Å away) moves about 0.2 Å inwards, and its nearest Sc (at first 2.09 Å away) moves about 0.1 Å outwards.", "These energies put the crystal 36 meV per atom above its competing phases of other formulas, so it is taken as level with them, which narrows the chemical potentials' range or fixes them.", "At a charge of +1 the defect can capture a hole from the valence-band top, which frees 1.99 eV. The atoms then move, by 3.7 amu^½ Å in mass-weighted distance, and give 1.31 eV to phonons, so the emission peaks at 0.68 eV. Of that relaxation, 0.30 eV is the correction for the cell's size, mostly for the ions' polarisation beyond it. The motion and its forces are only those within the cell. By the forces that set off that motion, the phonons' mean energy is 53 meV, and so the Huang–Rhys factor is 25. That makes the band 0.62 eV wide at half its height in the cold, and 0.71 eV at 300 K. The two states' parabolas cross 0.09 eV up, which is the classical barrier to capture without light. Any error in HSE06's gap passes into these energies. Stiff modes rule the phonons' mean energy, so the Huang–Rhys factor is a lower bound. By these energies so much of what the capture frees goes to phonons that it would hardly give light, so its peak and width are only for information. The hole is taken from its band's edge, though by this method it first traps itself in this crystal, by 0.27 eV, which would lower the zero-phonon line by as much. In our tests in GaN, this method's emission peaks were 0.15 to 0.9 eV too low.", "No run was made at a negative charge, since the search stops where PBEsol shows no level of the defect's own for more electrons, so such a state isn't ruled out.", "O₂ is taken as no richer than at 1000 K and 1 bar, and all else is at 0 K. With the Fermi level less than 1.11 eV above the valence-band top its energy is below zero, so it would form until it had pushed the Fermi level back.", "The charge +1 is stable by only 0.02 eV, which is within this method's error, so it may not be stable at all. HSE06 often makes so wide a gap too narrow, by a few tenths of an eV or, in the widest, by over 2 eV, so levels may lie further from one edge or both than is given, and one just inside the true gap may be missed. The edges' error also passes into the formation energies of charged states, and of those with a shallow or localised carrier.", "The remaining notes are on the crystal's structure and ground state.", "The crystal lies 48 meV per atom above another structure of this formula, one from our own calculations in space group P321."]}, "run_times": {"this_property": ["Our DFT code, r²SCAN single point (18 atoms, 75 k-points): 6 s on 4 vCPUs (AMD EPYC).", "Our DFT code, HSE06 single point (18 atoms, 75 k-points): 30 s on 16 vCPUs (AMD EPYC).", "Our DFT code, r²SCAN single point with band energies (18 atoms, 128 k-points, bands at 4 k-points): 9 s on 4 vCPUs (AMD EPYC).", "Our DFT code, r²SCAN DFPT Γ-point phonons, permittivity and Born charges with their ground state (18 atoms, 64 k-points, further k-points of its own for the field's response): 41 s on 16 vCPUs (AMD EPYC).", "pydefect, finite-size charge corrections, 10 runs: 2 to 3 s each on 4 vCPUs, summing to 25 s.", "Its runs, timed or not, include those on the perfect crystal, and any on an element, but not those behind its hull of competing phases."]}}